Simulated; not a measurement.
{"formula": "Cr2O3", "space_group": "R-3c", "property": "the electronic and static permittivities, Born charges and optical vibrations at Γ", "method": {"name": "the dielectric response, starting from the crystal as relaxed in r²SCAN+U (U = 1 eV on Cr)", "program": "our DFT code", "run_in": "PBEsol+U", "as_run": ["Perturbation theory here doesn't take r²SCAN+U with spin, so the crystal was relaxed again in PBEsol+U, with a U of 2.8 eV on Cr. Its cell is then 0.6% smaller, and its gap on the k-mesh is 2.66 eV."], "by_quantity": ["birefringence: PBEsol+U, of the electrons alone, at long wavelengths, on the crystal relaxed again in that, with a U of 2.8 eV on Cr; in size", "electronic permittivity, static permittivity: PBEsol+U, on the crystal relaxed again in that, with a U of 2.8 eV on Cr", "refractive index: PBEsol+U, of the electrons alone, at long wavelengths, on the crystal relaxed again in that, with a U of 2.8 eV on Cr"], "in_general": "Perturbation theory gives the electronic permittivity and Born charges, without dispersion corrections. Where it can't take the ground state's functional, the crystal is relaxed in another. Harmonic vibrations give the ions' part. Against measurements, r²SCAN's electronic permittivity was typically 5% off (HSE06's 2%), at worst 31% high or 66% low, and the top frequency 3%. Across 120 crystals, r²SCAN's static permittivity was typically 4% off below 20, and 21% above. Our DFT code gives the electrons' response and force constants. A repeat uses VASP. Our own scripts take slopes where VASP gives only forces or Berry phases, impose symmetry and sum rules, find the modes, and apply Gonze and Lee's formulas.", "caveats": ["In our tests on other crystals, without a U, PBEsol's electronic permittivity was typically 10% above measurement, and more at narrow gaps."]}, "notes": ["Our DFT code calculated the response to a field and the vibrations at Γ by perturbation theory in PBEsol+U, for the relaxed crystal, in its magnetic order."], "structure": {"cell": {"a": 4.966, "c": 13.635}, "sites": [["Cr", "12c", 0, 0, 0.1525], ["O", "18e", 0.3057, 0, 0.25]], "relaxed_in": "r²SCAN+U (U = 1 eV on Cr)", "starting_structure": "a measured one from the Crystallography Open Database"}, "values": {"electronic_permittivity": 6.67, "static_permittivity": 11.2, "refractive_index": 2.582, "birefringence": 0.07, "lowest_optical_vibration_at_Γ_in_cm⁻¹": 257, "highest_vibration_at_Γ_without_the_longitudinal_shift_in_cm⁻¹": 658, "highest_vibration_at_Γ_with_the_longitudinal_shift_in_cm⁻¹": 710}, "notes_on_the_results": {"notes": ["Perturbation theory here doesn't take r²SCAN+U with spin, so the crystal was relaxed again in PBEsol+U, with a U of 2.8 eV on Cr. Its cell is then 0.6% smaller, and its gap on the k-mesh is 2.66 eV. In our tests on other crystals, without a U, PBEsol's electronic permittivity was typically 10% above measurement, and more at narrow gaps.", "Electronic permittivity ε∞, with the ions held: 6.55 in the plane of a and b and 6.91 along c, with a mean of 6.67. Well below the gap and above the vibrations, the mean gives a refractive index of 2.582, and the birefringence is 0.070, with the higher index for a field along c.", "Born charges in e, as means over directions: Cr +3.06, O −2.04 (principal values −2.81, −2.35 and −0.97).", "Static permittivity, with the ions free and the cell held: 10.6 in the plane of a and b and 12.4 along c, with a mean of 11.2. Of the 4.51 that the ions add to the mean, 2.01 comes from the vibration at 532 cm⁻¹ (kinetic energy 80% O and 20% Cr), 1.51 from that at 530 cm⁻¹ (82% O and 18% Cr) and 0.64 from that at 609 cm⁻¹ (89% O and 11% Cr). The lowest vibration that adds 0.1 or more is at 403 cm⁻¹ (87% O and 13% Cr), and adds 0.33. The polar vibrations' mean frequency, weighted by what each adds and taken over inverse squares, is 526 cm⁻¹.", "Optical vibrations at Γ, without the longitudinal shift, run from 257 to 658 cm⁻¹, and number 27. The lowest one's kinetic energy is 94% Cr, and the highest one's 100% O. With the field that a long polar wave brings, the highest frequency in any direction is 710 cm⁻¹, and that vibration's kinetic energy is 72% O and 28% Cr."]}, "run_times": {"this_calculation": ["Our DFT code, PBEsol+U single point, 2 runs (10 atoms, spin-polarised): 13 s (98 k-points) and 21 s (432 k-points) on 4 vCPUs (Intel Xeon).", "Our DFT code, PBEsol+U relaxation (10 atoms, 98 k-points, spin-polarised, 5 steps): 22 s on 4 vCPUs (Intel Xeon).", "Our DFT code, PBEsol+U single point with band energies, 3 runs (10 atoms, 432 k-points, spin-polarised): from 27 s (bands at 31 k-points) to 89 s (bands at 92 k-points) on 4 vCPUs (Intel Xeon), summing to 2.6 min.", "Our DFT code, PBEsol+U DFPT Γ-point phonons, permittivity and Born charges with their ground state (10 atoms, 196 k-points, spin-polarised): 8.1 min on 16 vCPUs (Intel Xeon).", "Together these used 2.4 vCPU-hours."]}}